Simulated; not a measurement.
{"formula": "LaPt", "space_group": "Cmcm", "property": "relaxed structure and ground state", "method": {"name": "PBE0", "program": "dft", "in_general": "The crystal is relaxed with density functional theory in a plane-wave PAW code, using PBE0, a hybrid functional with a quarter of exact exchange, with spin. DFT starts from a learned potential's guess (PET-MAD or PET-OMat) where that lies near the starting structure, and from the starting structure too where the guess goes far. A few collinear magnetic orders are tried wherever a moment survives, and the relaxation keeps the starting symmetry unless such an order lowers it. All this is at 0 K, for perfectly ordered crystals, without zero-point energy, spin–orbit coupling, a Hubbard U or long-range dispersion forces. Here r²SCAN relaxes each crystal first and searches its magnetic orders. PBE0 then relaxes it again on a coarser k-mesh, and its energy is corrected to the usual mesh by the change that r²SCAN shows between the two. In HSE06, where we tested it, that leaves an error of about 2 meV per atom in an insulator, and up to 20 in a metal. Where both functionals give a crystal no moments and a gap of over 0.15 eV, and r²SCAN shows that the coarser mesh displaces its structure, that is corrected in the same way."}, "notes": ["PBE0 began from r²SCAN's result, and ran on a coarser k-mesh. Its energy is corrected to the usual mesh by the change that r²SCAN shows between the two, which in a metal leaves it uncertain by 5 to 20 meV per atom."], "values": {"volume_Å3_per_atom": 25.41, "density_g_per_cm3": 10.91, "formation_energy_eV_per_atom": -1.287, "band_gap_eV": 0.0, "magnetic_order": "none"}, "structure": {"cell": {"a": 3.972, "b": 11.113, "c": 4.606}, "sites": [["La", "4c", 0, 0.1347, 0.25], ["Pt", "4c", 0, 0.4101, 0.25]], "relaxed_in": "PBE0", "starting_structure": "a calculated one from the Materials Project", "before_relaxation": {"space_group": "Cmcm", "cell": {"a": 3.985, "b": 11.166, "c": 4.546}, "sites": [["La", "4c", 0, 0.1356, 0.25], ["Pt", "4c", 0, 0.4088, 0.25]]}}, "notes_on_the_results": {"notes": ["Relaxed LaPt: space group Cmcm, 4 atoms in the primitive cell, 25.41 Å³ per atom, 10.91 g/cm³", "Neighbours: La has 7 Pt (1 at 3.06, 4 at 3.08 and 2 at 3.19 Å) and 8 La (2 at 3.78, 2 at 3.97 and 4 at 3.98 Å). Pt has 2 Pt at 3.05 Å and 7 La (1 at 3.06, 4 at 3.08 and 2 at 3.19 Å).", "Formation energy: −1.287 eV per atom, from double hcp La (space group P6_3/mmc) and fcc Pt (space group Fm-3m, ferromagnetic in the lowest state that our search found in PBE0, unlike the real metal).", "Magnetism: no moments. No lower state with moments came from a search in r²SCAN, or from a start with high spins in PBE0.", "r²SCAN had relaxed the crystal to 25.30 Å³ per atom.", "Band gap (PBE0): none, so it is a metal."]}, "run_times": {"this_calculation": ["r²SCAN single point, 11 runs: from 4 s (4 atoms, 100 k-points, spin-polarised) to 19 s (8 atoms, 160 k-points, spin-polarised, light settings) on 4 vCPUs (AMD EPYC), summing to 1.9 min.", "r²SCAN single point, 2 runs (8 atoms, 192 k-points, spin-polarised, light settings): 6 s each on 16 vCPUs (AMD EPYC).", "r²SCAN relaxation (4 atoms, 420 k-points, 5 steps): 9 s on 4 vCPUs (AMD EPYC).", "r²SCAN relaxation (4 atoms, 2,112 k-points, 6 steps): 10 s on 16 vCPUs (AMD EPYC).", "PBE0 single point, 3 runs (4 atoms, 300 k-points): from 3.4 min to 11 min (both of those: spin-polarised) on 16 vCPUs, summing to 19 min.", "PBE0 single point, with its SCF unconverged (4 atoms, 300 k-points, spin-polarised): 29 min on 16 vCPUs (AMD EPYC).", "PBE0 relaxation (4 atoms, 300 k-points, 6 steps): 9.6 min on 16 vCPUs (Intel Xeon).", "Together these used 16 vCPU-hours."]}}